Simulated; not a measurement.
{"material": "amorphous As₃₉Ga₉Se₃₀.₂Te₂₁.₈", "family": "chalcogenide glasses", "design": {"Ge": 0, "As": 39, "Sb": 0, "Si": 0, "Ga": 9, "chalcogens": {"Se": 58, "Te": 42}}, "nominal_atomic_percent": {"As": 39, "Ga": 9, "Se": 30.16, "Te": 21.84}, "method": "A learned potential (a NEP fitted to r²SCAN-D3) cooled 16 melts of about 400 atoms from 1400 K at 0.5 K/ps in LAMMPS. The melts were cooled under 0.1 GPa, which was then released. The densities and neighbours are the potential's, at 300 K, over the 16 that stayed amorphous. The mean coordination counts an atom's neighbours, which lie within 1.18 times the sum of the covalent radii. The neighbours are counted in the same way. The rest are means over small cells, which the potential quenched faster. r²SCAN-D3 in the DFT code relaxed the atoms without spin, in a cell whose volume the potential had set, and HSE06 was run on the result. A gap lies between a cell's highest filled and lowest empty levels at Γ. The gap without tail states leaves about four orbitals per hundred atoms out of each band. The formation energy is from the elements' crystals, with no correction. The quench is many orders of magnitude faster than any real melt's, and the glass has no hydrogen or pores, so a deposited film may be denser or lighter. This composition may crystallise or unmix when it is really melted. In tests r²SCAN-D3 lowered the potential's resting cells by 20 to 75 meV/atom, so the potential's structures are approximate.", "check_against_measurements": {"summary": "This method's density was compared with 44 bulk chalcogenide glasses. It was 5% low on average and 12% low at worst, and a change between any two was off by 4.4% (root mean square). Between like glasses of one series it did no better than keeping the volume of an atom constant. The error follows the composition, for a reason that is unchecked. Ge–As–Se glasses with at most 25% Ge and at least 60% Se were 6 to 10% too light and GeS₂ 12%, while selenides with 33 to 40% Ge were within 2%, glasses with Ga within about 3%, and tellurides 0 to 5% too light. The number density is the same quantity over the known mean mass, so it has the same errors. No deposited film was compared, and nor was any gap, formation energy or coordination number.", "properties": {"density": {"bar": "met", "least_change_taken_as_resolved": "13%"}, "number density": {"bar": "met", "least_change_taken_as_resolved": "13%"}}}, "density_g_per_cm3": {"mean": 4.793, "standard_error": 0.012}, "atoms_per_nm3": {"mean": 33.112, "standard_error": 0.085}, "mean_coordination": {"mean": 2.652, "standard_error": 0.003}, "formation_energy_ev_per_atom": {"mean": -0.071, "standard_error": 0.002}, "r2scan_gap_ev": {"mean": 0.429, "standard_error": 0.105}, "r2scan_gap_without_tail_states_ev": {"mean": 1.338, "standard_error": 0.042}, "hse06_gap_ev": {"mean": 0.673, "standard_error": 0.144}, "hse06_gap_without_tail_states_ev": {"mean": 1.741, "standard_error": 0.048}, "each_glass_density_g_per_cm3": [4.764, 4.89, 4.843, 4.781, 4.737, 4.768, 4.795, 4.724, 4.753, 4.717, 4.794, 4.841, 4.824, 4.86, 4.807, 4.799], "neighbours": {"As": {"As": {"number": 1.35, "distance_angstrom": 2.517}, "Ga": {"number": 0.019, "distance_angstrom": 2.505}, "Se": {"number": 0.863, "distance_angstrom": 2.426}, "Te": {"number": 0.796, "distance_angstrom": 2.668}}, "Ga": {"As": {"number": 0.083, "distance_angstrom": 2.505}, "Ga": {"number": 0.003, "distance_angstrom": 2.825}, "Se": {"number": 3.25, "distance_angstrom": 2.434}, "Te": {"number": 0.667, "distance_angstrom": 2.647}}, "Se": {"As": {"number": 1.115, "distance_angstrom": 2.426}, "Ga": {"number": 0.969, "distance_angstrom": 2.434}, "Se": {"number": 0.004, "distance_angstrom": 2.441}, "Te": {"number": 0.039, "distance_angstrom": 2.631}}, "Te": {"As": {"number": 1.421, "distance_angstrom": 2.668}, "Ga": {"number": 0.275, "distance_angstrom": 2.647}, "Se": {"number": 0.054, "distance_angstrom": 2.631}, "Te": {"number": 0.396, "distance_angstrom": 2.86}}}, "small_cells": {"asked": 6, "relaxed": 6, "with_hse06": 6, "whose_relaxation_ended_early": 0, "with_crystalline_order": 0}, "run_times": ["a learned potential's quench at 0.5 K/ps in LAMMPS, 4 melts to a run, 4 runs (399 to 401 atoms): 5,519 to 5,617 s each on 4 vCPUs (Intel Xeon).", "a learned potential's quench of 6 small cells in LAMMPS (79 atoms): 195 s on 4 vCPUs (AMD EPYC).", "r²SCAN-D3 relaxation, 6 runs (79 to 80 atoms): 218 to 857 s each on 16 vCPUs (Intel Xeon).", "r²SCAN-D3 single point, 6 runs (79 to 80 atoms): 14 to 30 s each on 16 vCPUs (Intel Xeon).", "HSE06 single point, 6 runs (79 to 80 atoms): 36 to 99 s each on 16 vCPUs (AMD EPYC, Intel Xeon)."]}